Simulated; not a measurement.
{"formula": "Tl2AgBiF6", "space_group": "C2/m", "property": "electric field gradients and quadrupole couplings", "method": {"name": "r²SCAN", "program": "dft", "known_error": "In our tests on 74 crystals, 83 quadrupole couplings of various elements lay typically 10% from the measured ones, and within 25% four times in five, though small ones can be far off."}, "notes": ["The gradients are for atoms at rest. Vzz is the tensor's principal value of largest size. A coupling is the size of eQVzz/h, for the isotope's tabulated quadrupole moment Q (Stone, IAEA, INDC(NDS)-0833, 2021, and for Bi arXiv:2503.19488). A site's number counts its element's sites in the structure's order. The gradients are calculated with harder PAW data than usual, which can change the gradients at elements other than Bi by about a tenth.", "Spin–orbit coupling is left out, which can move the gradients at and beside Tl and Bi. In our tests it moved some heavy elements' by next to nothing, and Bi's in Bi₂Se₃ by over half.", "The remaining notes are on the crystal's structure and ground state.", "r²SCAN puts Cu's and Ag's filled d levels too high, so such a compound's gap is typically 1 to 2 eV too narrow, and can close.", "With spin–orbit coupling a gap in r²SCAN is usually too narrow, so it needn't be nearer the real one than the gap without."], "structure": {"cell": {"a": 11.284, "b": 6.268, "c": 6.726, "beta": 127.49}, "sites": [["Tl", "4i", 0.2593, 0, 0.7423], ["Ag", "2a", 0, 0, 0], ["Bi", "2d", 0, 0.5, 0.5], ["F", "4i", 0.2575, 0, 0.1596], ["F", "8j", 0.0618, 0.2498, 0.3331]], "relaxed_in": "r²SCAN", "starting_structure": "a calculated one from the Alexandria database"}, "values": {"sites": {"Tl": {"Vzz_1e21_V_per_m2": -4.51, "asymmetry": 0.6}, "Ag": {"Vzz_1e21_V_per_m2": 4.62, "asymmetry": 0.11}, "Bi": {"Vzz_1e21_V_per_m2": -6.22, "asymmetry": 0.36, "Vzz_axis": "at 29° to its shortest bond (to F)", "isotope": "209Bi", "quadrupole_coupling_size_MHz": 63.5, "highest_NQR_line_MHz": 10.5}, "F1": {"Vzz_1e21_V_per_m2": 5.8, "asymmetry": 0.08}, "F2": {"Vzz_1e21_V_per_m2": 4.95, "asymmetry": 0.22}}}, "ground_state": {"method": "r²SCAN", "program": "dft", "energy_above_hull_meV_per_atom": 61, "magnetic_order": "none"}, "notes_on_the_results": {"notes": ["By Löwdin's projections, Bi's p orbital along the axis of Vzz holds 0.44 electrons, and the two across it 0.43 each on average. These counts move charge from anions to cations, so they compare only between sites with like neighbours, and to about 0.03 electron. In our tests an imbalance of under 0.2 electron followed the gradient poorly."]}, "run_times": {"this_property": ["r²SCAN single point with electric field gradients (10 atoms, 192 k-points, 800 eV cutoff): 65 s on 4 vCPUs (Intel Xeon).", "r²SCAN single point (10 atoms, 192 k-points): 28 s on 4 vCPUs (Intel Xeon).", "Together these used 6.2 vCPU-minutes."]}}